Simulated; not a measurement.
{"formula": "CsLi2Cl2F", "space_group": "Cmcm", "property": "refractive index and optical absorption", "method": {"name": "r²SCAN+rVV10 by independent particles, moved to HSE06's gap, without excitons, local fields, phonons or spin–orbit coupling", "program": "dft", "known_error": "In our tests on 54 crystals with direct gaps over 1.2 eV, it missed the refractive index measured below the gap by 3% on average, while Abbe numbers were about a quarter too high, and absorption near the edge was often only half the measured."}, "notes": ["The onsets rest on HSE06's gap, which is too narrow in such halides, and leave out excitons, which lower a real edge and so take back part of that error. In our tests on five, that gap lay from 1.5 eV under the measured edge of absorption to 0.3 above it.", "The remaining notes are on the crystal's structure and ground state.", "The gap of a halide in r²SCAN+rVV10 is typically 25 to 35% too narrow, by our tests."], "values": {"refractive_index_at_long_wavelengths": 1.55, "electronic_permittivity": 2.4, "refractive_index_at_589_nm": 1.56, "refractive_index_at_589_nm_by_polarisation": {"along a": 1.57, "along b": 1.56, "along c": 1.57}, "birefringence_at_long_wavelengths": 0.01, "birefringence_at_589_nm": 0.011, "abbe_number": 54, "onset_of_direct_absorption_at_1_per_μm_eV": 6.93, "onset_above_band_gap_eV": 0.13, "onset_of_direct_absorption_at_10_per_μm_eV": 7.7, "direct_absorption_at_589_nm_per_μm": 0, "efficiency_of_an_ideal_solar_cell_0.5_μm_thick_by_direct_absorption_percent": 0.0}, "structure": {"cell": {"a": 9.377, "b": 11.223, "c": 5.372}, "sites": [["Cs", "4c", 0, 0.1664, 0.25], ["Li", "8e", 0.3676, 0, 0], ["Cl", "8g", 0.2244, 0.8813, 0.25], ["F", "4c", 0, 0.5406, 0.25]], "relaxed_in": "r²SCAN+rVV10", "starting_structure": "a calculated one from the Alexandria database"}, "ground_state": {"method": "r²SCAN+rVV10", "program": "dft", "energy_above_hull_meV_per_atom": 71, "magnetic_order": "none"}, "notes_on_the_results": {"notes": ["Every transition is moved up by 0.80 eV, which makes the least direct gap 6.83 eV, as in HSE06. The band gap in HSE06 is 6.80 eV, and without phonons nothing is absorbed between the two.", "The transition across r²SCAN+rVV10's least direct gap, at Γ, is allowed: its Kane energy 2|p|²/m is 1.62 eV, as a mean over polarisations (0.00 along a, 4.9 along b and 0.00 along c).", "Some polarisation reaches 1 per μm at 6.84 eV, and at 7.01 eV all of them do, a spread of 0.16 eV. By axis, it is first reached at 7.01 eV along a, 6.84 eV along b and 6.99 eV along c.", "Up to 14 eV, the mean ε₂, smoothed by 0.1 eV, has peaks of 3.4 at 9.1 eV and 2.6 at 11.2 eV."]}, "run_times": {"this_property": ["HSE06 single point with band energies (12 atoms, 16 k-points, bands at 2 k-points): 16 s on 16 vCPUs (Intel Xeon).", "r²SCAN+rVV10 single point with independent-particle optics (12 atoms, 54 k-points, 93 bands, k·p interpolation between the k-points): 61 s on 4 vCPUs (Intel Xeon).", "r²SCAN+rVV10 single point with independent-particle optics (12 atoms, 54 k-points, 1 k-point for the optics, 34 empty bands): 30 s on 4 vCPUs (Intel Xeon).", "Together these used 10 vCPU-minutes."]}}